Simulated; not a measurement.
{"formula": "La3PdAu2Hg2In", "space_group": "Amm2", "property": "Bader charges", "method": {"name": "r²SCAN, with Bader's analysis of the density", "program": "our DFT code", "known_error": "In our tests on over 100 crystals, our DFT code's and VASP's mean charges of an element differed by 0.01 e in the median, and by about 0.3 e at most, in perchlorates, where our DFT code's match a calculation with all the electrons."}, "notes": ["A Bader charge is not an oxidation state: in a salt it's usually smaller, and in an alloy it also counts how the atoms share the space.", "Our own script averages the atoms' charges, and gives any maximum of the density on a bond between two like atoms of a non-metal or metalloid to those atoms.", "Electrons between the atoms, as in an electride, count as an atom's unless the density has a maximum there.", "The values leave out spin–orbit coupling."], "structure": {"cell": {"a": 4.054, "b": 13.962, "c": 7.892}, "sites": [["La", "2a", 0, 0, 0], ["La", "4d", 0, 0.205, 0.4074], ["Pd", "2a", 0, 0, 0.5953], ["Au", "4e", 0.5, 0.1615, 0.1124], ["Hg", "4e", 0.5, 0.1282, 0.7306], ["In", "2b", 0.5, 0, 0.3618]], "relaxed_in": "r²SCAN", "starting_structure": "a calculated one from the Open Quantum Materials Database"}, "values": {"mean_charges_e": {"La": 1.54, "Pd": -0.75, "Au": -1.34, "Hg": -0.61, "In": 0.01}, "mean_basin_volumes_Å3": {"La": 22.5, "Pd": 21.5, "Au": 28.5, "Hg": 26.8, "In": 23.8}}, "ground_state": {"method": "r²SCAN", "program": "our DFT code", "energy_above_hull_meV_per_atom": 0, "magnetic_order": "none"}, "run_times": {"this_property": ["Our DFT code, r²SCAN single point with Bader charges (9 atoms, 400 k-points): 29 s on 4 vCPUs (AMD EPYC)."]}}